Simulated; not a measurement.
{"formula": "PtHg", "space_group": "P4/mmm", "property": "relaxed structure and ground state", "method": {"name": "SCAN", "program": "VASP 6.6.1", "in_general": "The crystal is relaxed with density functional theory in VASP, a plane-wave PAW code, using SCAN, a meta-GGA functional, with spin. DFT starts from a learned potential's guess (PET-MAD or PET-OMat) where that lies near the starting structure, and from the starting structure too where the guess goes far. A few collinear magnetic orders are tried wherever a moment survives, and the relaxation keeps the starting symmetry unless such an order lowers it. All this is at 0 K, for perfectly ordered crystals, without zero-point energy, spin–orbit coupling, a Hubbard U or long-range dispersion forces. VASP gives the energies, forces and stresses, and our own optimiser moves the atoms and the cell, with the stress corrected for the finite cutoff."}, "values": {"volume_Å3_per_atom": 17.26, "density_g_per_cm3": 19.03, "formation_energy_eV_per_atom": 0.066, "band_gap_eV": 0.0, "magnetic_order": "none"}, "structure": {"cell": {"a": 2.958, "c": 3.946}, "sites": [["Pt", "1a", 0, 0, 0], ["Hg", "1d", 0.5, 0.5, 0.5]], "relaxed_in": "SCAN", "starting_structure": "a measured one from the Crystallography Open Database", "before_relaxation": {"space_group": "P4/mmm", "cell": {"a": 2.971, "c": 3.825}, "sites": [["Pt", "1a", 0, 0, 0], ["Hg", "1d", 0.5, 0.5, 0.5]]}}, "measured": ["Measured at an unlisted temperature: a = 2.971 Å and c = 3.825 Å (Monatshefte für Chemie 84, 692, 1953; COD 1523215). The relaxed volume is 2.3% larger."], "notes_on_the_results": {"notes": ["Relaxed PtHg: space group P4/mmm, 2 atoms in the primitive cell, 17.26 Å³ per atom, 19.03 g/cm³", "Neighbours: Pt has 8 Hg at 2.88 Å and 4 Pt at 2.96 Å [cuboctahedron]. Hg has 8 Pt at 2.88 Å and 4 Hg at 2.96 Å [cuboctahedron].", "Formation energy: 0.066 eV per atom, from fcc Pt (space group Fm-3m, ferromagnetic in SCAN, unlike the real metal) and simple cubic Hg (space group Pm-3m; SCAN puts this form 1 meV per atom lower than α-Hg).", "Magnetism: no moments. No lower state came from starting with parallel spins.", "Band gap (SCAN): none, so it is a metal. The density of states at the Fermi level, averaged over about 0.1 eV, is 0.28 per eV per atom."]}, "run_times": {"this_calculation": ["VASP, SCAN single point, 3 runs (2 atoms, light settings): from 25 s (150 k-points, spin-polarised) to 51 s (1,134 k-points, spin-polarised) on 4 vCPUs, summing to 1.8 min.", "The learned potential PET-OMat, finite-difference Hessian to precondition DFT's relaxation, 2 runs (2 atoms): 8 to 10 s each on 4 vCPUs (Intel Xeon).", "VASP, SCAN relaxation (2 atoms, 1,372 k-points, 4 steps): 2.6 min on 4 vCPUs (AMD EPYC).", "VASP, SCAN relaxation (2 atoms, 3,042 k-points, 3 steps): 2.4 min on 16 vCPUs (AMD EPYC).", "VASP, SCAN single point with band energies (2 atoms, 1,210 k-points, bands at 288 k-points): 93 s on 4 vCPUs (AMD EPYC).", "Together these used 62 vCPU-minutes."]}}